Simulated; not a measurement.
{"formula": "CaVSbO6", "space_group": "P-31c", "property": "Seebeck coefficient against doping and temperature", "of": {"carriers": "electrons"}, "method": {"name": "Boltzmann equation at a constant relaxation time, on r²SCAN's bands with spin–orbit coupling", "program": "The DFT code and BoltzTraP2 26.3.1", "known_error": "In our only tests with gaps over 1 eV in r²SCAN, on three oxides and TiCoSb, whose gaps reach 2.2 eV, it fell short of all 14 measured coefficients, typically by a third. Our checks add no k-points between the lines that a note describes, so a value can occasionally be off by several times what they show, above all where many bands cross near an edge, as in a supercell."}, "notes": ["Each mass is that of one parabolic band with as many electrons and the same conductivity or Seebeck coefficient.", "While one sign of carrier conducts, the coefficient depends on how the relaxation time changes with energy, and not on its length. The second set of values has scattering in proportion to the density of states, which in doped crystals missed measurements by more, nearly always falling short, and sometimes had the wrong sign.", "The highest power factor is sought among the dopings of 10¹⁷ to 10²¹ per cm³ that give the coefficient the carriers' own sign, and leave the Fermi level within 0.5 eV of the gap.", "Doping only moves the Fermi level in the static crystal's bands, which is crude at 10²¹ per cm³. Phonon drag and polarons are left out, and whether the crystal can be so doped or so heated isn't calculated.", "The remaining notes are on the crystal's structure and ground state.", "In our tests on thirteen oxides of pentavalent V, the gap in r²SCAN was from 13% narrower than the measured one to 30% wider, and more often wider."], "caution": "Some of these results are doubtful; see the notes after them.", "structure": {"cell": {"a": 5.121, "c": 9.995}, "sites": [["Ca", "2b", 0, 0, 0], ["V", "2c", "1/3", "2/3", 0.25], ["Sb", "2d", "2/3", "1/3", 0.25], ["O", "12i", 0.0143, 0.3825, 0.1435]], "relaxed_in": "r²SCAN", "starting_structure": "a calculated one from the Alexandria database"}, "values": {"net_doping_per_cm3": [1e+18, 1e+19, 1e+20, 1e+21], "seebeck_coefficient_microvolt_per_K": {"300 K": [-586, -389, -202, -49], "600 K": [-671, -473, -278, -100], "900 K": [-724, -526, -329, -146]}, "seebeck_coefficient_with_scattering_by_density_of_states_microvolt_per_K": {"300 K": [-521, -325, -147, -25], "600 K": [-618, -420, -227, -53], "900 K": [-671, -473, -276, -89]}, "seebeck_coefficient_by_axis_microvolt_per_K": {"a": {"300 K": [-588, -391, -204, -49], "600 K": [-673, -474, -278, -100], "900 K": [-725, -527, -330, -146]}, "c": {"300 K": [-529, -332, null, null], "600 K": [null, null, null, null], "900 K": [null, null, null, -150]}}, "conductivity_over_relaxation_time_1e18_per_ohm_m_s": {"300 K": [0.02, 0.2, 2.0, 15], "600 K": [0.016, 0.16, 1.6, 12], "900 K": [0.012, 0.12, 1.2, 9.6]}, "conductivity_over_relaxation_time_by_axis_1e18_per_ohm_m_s": {"a": {"300 K": [0.029, 0.29, 2.9, 22], "600 K": [0.024, 0.24, 2.4, 18], "900 K": [0.018, 0.18, 1.8, 14]}, "c": {"300 K": [0.0021, 0.02, null, null], "600 K": [null, null, null, null], "900 K": [null, null, null, 0.41]}}, "fermi_level_above_the_conduction_band_bottom_eV": {"300 K": [-0.11, -0.05, 0.02, 0.15], "600 K": [-0.28, -0.16, -0.04, 0.13], "900 K": [-0.48, -0.31, -0.12, 0.08]}, "conductivity_mass_in_electron_masses": {"300 K": [1.4, 1.4, 1.4, 1.9], "600 K": [1.7, 1.7, 1.8, 2.3], "900 K": [2.3, 2.3, 2.4, 2.9]}, "seebeck_mass_in_electron_masses": {"300 K": [2.1, 2.1, 2.1, 1.6], "600 K": [2.0, 2.0, 2.0, 1.8], "900 K": [2.0, 2.0, 2.0, 1.9]}, "highest_power_factor_over_relaxation_time_1e10_W_per_m_K2_s": {"300 K": 8.7, "600 K": 16, "900 K": 21}, "doping_at_that_power_factor_per_cm3": {"300 K": 2e+20, "600 K": 4e+20, "900 K": 6e+20}, "seebeck_coefficient_at_that_power_factor_microvolt_per_K": {"300 K": -152, "600 K": -175, "900 K": -179}, "gap_of_these_bands_eV": 2.06}, "ground_state": {"method": "r²SCAN", "program": "dft", "energy_above_hull_meV_per_atom": 87, "magnetic_order": "none"}, "notes_on_the_results": {"notes": ["The bands have a gap of 2.06 eV, against a gap of 2.06 eV without spin–orbit coupling.", "Within 0.3 eV of their bottom, the conduction bands have minima at Γ (one valley) and at A (one valley, 0.04 eV higher). Valleys with a barrier of under 15 meV between them count as one. Where two bands cross, the interpolation can make the crossing look like a valley.", "The sums count the calculated bands' states within 1.2 eV of the band edges, with BoltzTraP2's limit on the Fermi function's argument (fd._FD_XMAX) set to 60. For the second set, our script finds the mean squared velocity at each energy in bins of 0.005 meV, on up to eight randomly shifted k-meshes.", "BoltzTraP2 interpolated the bands from 321 k-points that symmetry leaves distinct, and misses further points near the edges by about 3 meV. The crystal's lattice planes lie up to 10.0 Å apart, so each k-point near a band edge was put on a line of 16 across the zone, at right angles to those planes. As a check, the sums were repeated with lines of half as many, and with a Fourier series that is smoother from one line to the next, each time with other random shifts. That changes the given tables of Seebeck coefficients and conductivities by 5% or less, with a coefficient's size taken as at least 86 μV/K and at most 500. Any that it changes by over 5%, or doesn't give, is null, as is an axis's coefficient wherever its conductivity is. So is any mass or power factor that rests on one, or itself changes by over 10%, or whose best doping isn't settled.", "The values without an axis are for grains of all orientations side by side. It can conduct under 5% as well along c as it does at best, so the coefficient there is of little use."]}, "run_times": {"this_property": ["r²SCAN+SOC single point with band energies, 2 runs (18 atoms, 48 k-points): 24 s (bands at 35 k-points) and 50 s (bands at 91 k-points) on 16 vCPUs (Intel Xeon).", "r²SCAN+SOC single point with band energies (18 atoms, 48 k-points, bands at 241 k-points): 64 s on 16 vCPUs (Intel Xeon).", "BoltzTraP2, band interpolation and Boltzmann transport, 3 runs (18 atoms, 22 bands): from 20 s to 35 s (both of those: 321 irreducible k-points) on 4 vCPUs (AMD EPYC), summing to 80 s.", "BoltzTraP2, band interpolation and search for valleys (18 atoms, 22 bands, 86 irreducible k-points): 2 s on 4 vCPUs (AMD EPYC).", "Together these used 42 vCPU-minutes."]}}